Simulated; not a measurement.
{"formula": "La4CoAl", "space_group": "P2_1/m", "property": "electric field gradients and quadrupole couplings", "method": {"name": "r²SCAN", "program": "dft", "known_error": "In our tests on 74 crystals, none a known magnet or with a U, 83 quadrupole couplings lay typically 10% from the measured ones, but small ones can be far off, and in four salts with nearly degenerate d orbitals Fe's Mössbauer splittings were mostly 1.6 to 3 times too large."}, "notes": ["The gradients are for atoms at rest. Vzz is the tensor's principal value of largest size. A coupling is the size of eQVzz/h, for the isotope's tabulated quadrupole moment Q (Stone, IAEA, INDC(NDS)-0833, 2021). A site's number counts its element's sites in the structure's order.", "At La1, La2, La3 and Co, a coarser mesh of k-points may change the gradient by up to a quarter, or by 0.04 × 10²¹ V/m² where it is small.", "The gradients are those of the magnetic state, whose order, uneven filling of the orbitals or slight distortion can give a site a gradient or an asymmetry that the structure's symmetry forbids. Where it makes a site's atoms differ, the largest is given. An NQR line leaves out the hyperfine field of that order, which would split it.", "The remaining notes are on the crystal's structure and ground state.", "r²SCAN puts the magnetic metals Cr, Fe and Co too low in energy beside many of their compounds, so one that has been made can seem unstable, most of all where that element is among its competing phases."], "caution": "The crystal's structure or ground state is in some doubt; see the notes after the results.", "structure": {"cell": {"a": 5.787, "b": 7.118, "c": 8.611, "beta": 102.73}, "sites": [["La", "2e", 0.0992, 0.25, 0.0372], ["La", "2e", 0.7882, 0.25, 0.6063], ["La", "4f", 0.3734, 0.5059, 0.7724], ["Co", "2e", 0.6618, 0.25, 0.9389], ["Al", "2e", 0.231, 0.25, 0.4173]], "relaxed_in": "r²SCAN", "starting_structure": "a calculated one from the Alexandria database"}, "values": {"sites": {"La1": {"Vzz_1e21_V_per_m2": 7.26, "asymmetry": 0.51, "isotope": "139La", "quadrupole_coupling_size_MHz": 36.2, "highest_NQR_line_MHz": 7.54}, "La2": {"Vzz_1e21_V_per_m2": 6.76, "asymmetry": 0.42, "isotope": "139La", "quadrupole_coupling_size_MHz": 33.7, "highest_NQR_line_MHz": 7.08}, "La3": {"Vzz_1e21_V_per_m2": -10.8, "asymmetry": 0.66, "isotope": "139La", "quadrupole_coupling_size_MHz": 54.0, "highest_NQR_line_MHz": 11.0}, "Co": {"Vzz_1e21_V_per_m2": 7.66, "asymmetry": 0.67, "isotope": "59Co", "quadrupole_coupling_size_MHz": 77.8, "highest_NQR_line_MHz": 15.9}, "Al": {"Vzz_1e21_V_per_m2": -0.58, "asymmetry": 0.41, "Vzz_axis": "at 31° to its shortest bond (to La)", "isotope": "27Al", "quadrupole_coupling_size_MHz": 2.05, "highest_NQR_line_MHz": 0.596}}}, "ground_state": {"method": "r²SCAN", "program": "dft", "energy_above_hull_meV_per_atom": 79, "magnetic_order": "ferromagnetic", "kind_of_order_is_decided_in_this_method": false}, "notes_on_the_results": {"notes": ["By Löwdin's projections, Al's p orbital along the axis of Vzz holds 0.76 electrons, and the two across it 0.76 each on average. These counts move charge from anions to cations, so they compare only between sites with like neighbours, and to about 0.03 electron. In our tests an imbalance of under 0.2 electron followed the gradient poorly.", "The remaining notes are on the crystal's structure and ground state.", "The magnetic order is undecided, since a rougher run with opposed spins, which are slight within the atomic spheres, ended near or below parallel spins and wasn't followed up. DFT often gives a metal weak moments that the real one lacks, so this one's may not be real."]}, "run_times": {"this_property": ["r²SCAN single point with electric field gradients, 2 runs (12 atoms, spin-polarised): 99 s (270 k-points) and 3.2 min (528 k-points) on 16 vCPUs (AMD EPYC).", "r²SCAN single point (12 atoms, 270 k-points, spin-polarised): 2.7 min on 16 vCPUs (Intel Xeon).", "Together these used 2.0 vCPU-hours."]}}